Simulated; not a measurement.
{"formula": "Y4ZrCu5", "space_group": "P4/mmm", "property": "relaxed structure and formation energy", "method": {"name": "r²SCAN", "program": "dft", "known_error": "On alloys and other crystals with few anions or none in our tests, it missed measured formation enthalpies by 0.05 eV per atom and volumes by 1.5% on average. Its competing phases and elements may have used any of our builds. Put on one zero, their energies agreed within 0.13 meV per atom in nine of ten, but about one magnetic run in fifty ended in another state."}, "notes": ["A learned potential took the relaxation's first steps, and DFT finished it. No distortion of lower symmetry was looked for, except any that an order of spins or orbitals brings, so the crystal may be unstable against one.", "The hull is built from a list of measured and predicted phases of these elements, in the same method. Most of those were relaxed by a learned potential and then loosely by DFT, which in a few left the potential's cell as it was.", "In our tests the cohesive energies of 22 transition metals missed by 0.4 eV per atom on average, and a compound carries its elements' errors in proportion.", "The states at the Fermi level are averaged over about 0.1 eV.", "A label such as Y1 counts that element's sites, in the structure's order.", "The formation energy is relative to hcp Y (ferromagnetic in r²SCAN, unlike the real metal; the moments lower that metal by about 40 meV per Y atom), ω-Zr (lower in r²SCAN than its usual form) and fcc Cu.", "Our list of phases has no other structure of this formula, so none was compared."], "caution": "Some of these results are doubtful; see the notes after them.", "structure": {"cell": {"a": 3.417, "c": 17.169}, "sites": [["Y", "2g", 0, 0, 0.1941], ["Y", "2g", 0, 0, 0.398], ["Zr", "1a", 0, 0, 0], ["Cu", "1d", 0.5, 0.5, 0.5], ["Cu", "2h", 0.5, 0.5, 0.0828], ["Cu", "2h", 0.5, 0.5, 0.2964]], "relaxed_in": "r²SCAN", "before_relaxation": {"source": "a calculated one from the Alexandria database", "space_group": "P4/mmm", "cell": {"a": 3.432, "c": 17.309}, "sites": [["Y", "2g", 0, 0, 0.1931], ["Y", "2g", 0, 0, 0.3975], ["Zr", "1a", 0, 0, 0], ["Cu", "1d", 0.5, 0.5, 0.5], ["Cu", "2h", 0.5, 0.5, 0.0835], ["Cu", "2h", 0.5, 0.5, 0.2954]]}}, "values": {"formation_energy_eV_per_atom": -0.188, "energy_above_hull_meV_per_atom": 39, "cohesive_energy_eV_per_atom": 4.35, "band_gap_eV": 0.0, "states_at_fermi_level_per_eV_per_atom": 0.65, "unenhanced_sommerfeld_coefficient_mJ_per_K2_per_mol_of_atoms": 1.54, "density_g_per_cm3": 6.33, "volume_Å3_per_atom": 20.04, "magnetic_order": "ferromagnetic", "kind_of_order_is_decided_in_this_method": false, "net_moment_μB_per_formula_unit": 0.65, "dimensions_of_bonding": 3, "is_polar": false, "nearest_neighbours_Å": {"Zr–Cu": 2.8, "Y–Cu": 2.98}, "neighbours": {"Y1": "8 Cu (4 at 2.99 and 4 at 3.08 Å), 1 Zr at 3.33 Å and 5 Y (4 at 3.42 and 1 at 3.50 Å)", "Y2": "8 Cu at 2.98 Å and 6 Y (4 at 3.42 and 2 at 3.50 Å)", "Zr": "8 Cu at 2.80 Å, 2 Y at 3.33 Å and 4 Zr at 3.42 Å", "Cu1": "8 Y at 2.98 Å and 6 Cu (4 at 3.42 and 2 at 3.50 Å)", "Cu2": "4 Zr at 2.80 Å, 5 Cu (1 at 2.84 and 4 at 3.42 Å) and 4 Y at 3.08 Å", "Cu3": "8 Y (4 at 2.98 and 4 at 2.99 Å) and 5 Cu (4 at 3.42 and 1 at 3.50 Å)"}, "lowest_mixture_of_other_formulas": [{"formula": "YCu", "space_group": "Pnma", "share_of_atoms": 0.8, "formation_energy_eV_per_atom": -0.242, "structure_is_from": "the Materials Project"}, {"formula": "Zr7Cu10", "space_group": "Cmce", "share_of_atoms": 0.131, "formation_energy_eV_per_atom": -0.183, "structure_is_from": "the Materials Project"}, {"formula": "Zr2Cu", "space_group": "I4/mmm", "share_of_atoms": 0.069, "formation_energy_eV_per_atom": -0.128, "structure_is_from": "the Materials Project"}], "energy_above_that_mixture_meV_per_atom": 39}, "notes_on_the_results": {"notes": ["The magnetic order is undecided, since the lowest states are too close to rank with confidence. DFT often gives a metal weak moments that the real one lacks, so this one's may not be real."]}, "run_times": {"relaxation_and_ground_state": ["The learned potential PET-MAD, first guess at the structure, which DFT may not use (10 atoms): 18 s on 4 vCPUs (AMD EPYC).", "r²SCAN single point, 5 runs (10 atoms): from 13 s (50 k-points, spin-polarised) to 50 s (400 k-points, spin-polarised) on 4 vCPUs (AMD EPYC), summing to 2.2 min.", "r²SCAN single point, 7 runs (spin-polarised): from 19 s (20 atoms, 128 k-points, light settings) to 58 s (40 atoms, 81 k-points, light settings) on 16 vCPUs (AMD EPYC), summing to 3.8 min.", "r²SCAN relaxation (10 atoms, 256 k-points, spin-polarised, 6 steps): 25 s on 16 vCPUs (AMD EPYC).", "r²SCAN single point with band energies (10 atoms, 400 k-points, bands at 126 k-points, spin-polarised): 24 s on 16 vCPUs (AMD EPYC).", "Together these used 84 vCPU-minutes."]}}